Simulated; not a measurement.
{"formula": "Fe3NiPd12", "space_group": "P4/mmm", "property": "plasma frequency and Fermi velocity", "method": {"name": "r²SCAN", "program": "The DFT code and BoltzTraP2 26.3.1", "known_error": "In our tests on 28 metals, its plasma frequencies missed the measured ones by 13% in the median and were mostly too high, most of all in the magnets Fe and FeSn, at 1.7 and 2.6 times the measured."}, "notes": ["BoltzTraP2 interpolated the bands from 1530 irreducible k-points. The sums over the Fermi surface are at 300 K, without spin–orbit coupling. The plasma frequency is Drude's, unscreened. All electrons are taken to have one mean free path λ, which isn't calculated. Correlations that make electrons heavier are left out.", "These are the figures of the magnetic order that is given, and can change much with that order.", "The remaining notes are on the crystal's structure and ground state.", "r²SCAN puts the magnetic metals Cr, Fe and Co too low in energy beside many of their compounds, so one that has been made can seem unstable, most of all where that element is among its competing phases.", "r²SCAN can give a metal moments that are too large, or that the real one lacks, and can choose the wrong order."], "structure": {"cell": {"a": 3.859, "c": 15.387}, "sites": [["Fe", "1a", 0, 0, 0], ["Fe", "2g", 0, 0, 0.2531], ["Ni", "1b", 0, 0, 0.5], ["Pd", "1c", 0.5, 0.5, 0], ["Pd", "1d", 0.5, 0.5, 0.5], ["Pd", "2h", 0.5, 0.5, 0.2501], ["Pd", "4i", 0, 0.5, 0.1252], ["Pd", "4i", 0, 0.5, 0.3746]], "relaxed_in": "r²SCAN", "starting_structure": "a calculated one from the Alexandria database"}, "values": {"plasma_frequency_eV": 5.31, "rms_fermi_velocity_1e5_m_per_s": 4.86, "resistivity_times_mean_free_path_1e-16_ohm_m2": 12.0, "lowest_plasma_frequency_eV": 5.25, "highest_plasma_frequency_eV": 5.34, "resistivity_times_mean_free_path_along_best_axis_1e-16_ohm_m2": 11.1, "resistivity_times_mean_free_path_along_worst_axis_1e-16_ohm_m2": 14.6, "spin_polarisation_of_current_percent": 65}, "ground_state": {"method": "r²SCAN", "program": "dft", "energy_above_hull_meV_per_atom": 32, "magnetic_order": "ferromagnetic"}, "notes_on_the_results": {"notes": ["The plasma frequency is 5.34 eV in the ab plane and 5.25 along c, with a root mean square of 5.31.", "The resistivity times λ is 11.1 × 10⁻¹⁶ Ω m² in the ab plane and 14.6 along c, with a harmonic mean of 12.0.", "The mean plasma frequency is 4.82 eV for the majority spin and 2.23 eV for the minority spin, which add in squares. In these sums the two spins have 0.12 and 0.53 states per eV and atom, with root-mean-square velocities of 10.2 and 2.26 × 10⁵ m/s. With one relaxation time, the current's spin polarisation is 65%, in favour of the majority spin."]}, "run_times": {"this_property": ["r²SCAN single point with band energies, 22 runs (16 atoms, 864 k-points, spin-polarised): from 60 s to 4.6 min (both of those: bands at 160 k-points) on 16 vCPUs, summing to 46 min.", "BoltzTraP2, band interpolation and Boltzmann transport, 5 runs (16 atoms): from 19 s (28 bands, 45 irreducible k-points) to 57 s (30 bands, 1,530 irreducible k-points) on 4 vCPUs (AMD EPYC), summing to 2.8 min.", "Together these used 12 vCPU-hours."]}}